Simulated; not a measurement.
{"formula": "RbTaMoO6", "space_group": "Imma", "property": "elastic stiffness", "method": {"name": "r²SCAN, from the stresses under strains of about 1% with the atoms relaxed, at 0 K", "program": "dft", "known_error": "In our tests of r²SCAN on semiconductors and insulators without moments, the bulk modulus was typically 6% from the measured one (167 crystals), and the shear modulus 4%, mostly too high (57)."}, "notes": ["The constants are the independent ones, in Voigt's notation, with x along a and y in the plane of a and b.", "The first three moduli are a polycrystal's, as Hill's means of Reuss's and Voigt's bounds, and they give the sound speeds and the Debye temperature. The hydrostatic bulk modulus is a single crystal's, in the limit of zero pressure. The minimum conductivity is Cahill's estimate of what vibrations alone would carry in the same solid fully disordered, at high temperature, and isn't the crystal's.", "An elastically stable crystal can still have unstable vibrations.", "The values leave out spin–orbit coupling.", "The remaining notes are on the crystal's structure and ground state.", "The gap in r²SCAN is typically 20 to 30% too narrow, by our tests."], "values": {"bulk_modulus_GPa": 122, "shear_modulus_GPa": 89.9, "young_modulus_GPa": 216, "poisson_ratio": 0.2, "elastically_stable": true, "elastic_constants_GPa": {"C11": 260, "C12": 46.4, "C13": 75.5, "C22": 240, "C23": 68.6, "C33": 216, "C44": 95.6, "C55": 107, "C66": 76.4}, "density_g_per_cm3": 5.49, "hydrostatic_bulk_modulus_GPa": 122, "bulk_modulus_bounds_GPa": [122, 122], "shear_modulus_bounds_GPa": [88.8, 91.0], "universal_anisotropy_index": 0.12, "bulk_over_shear_modulus": 1.36, "young_moduli_along_x_y_z_GPa": [232, 216, 181], "linear_compressibilities_along_x_y_z_per_TPa": [2.51, 2.87, 2.84], "longitudinal_sound_speed_km_per_s": 6.64, "transverse_sound_speed_km_per_s": 4.05, "mean_sound_speed_km_per_s": 4.47, "debye_temperature_K": 535, "minimum_lattice_thermal_conductivity_W_per_m_K": 1.3}, "structure": {"cell": {"a": 7.284, "b": 7.346, "c": 10.365}, "sites": [["Rb", "4e", 0, 0.25, 0.6336], ["Ta", "4a", 0, 0, 0], ["Mo", "4c", 0.25, 0.25, 0.25], ["O", "4e", 0, 0.25, 0.3071], ["O", "4e", 0, 0.25, 0.9344], ["O", "16j", 0.1902, 0.0679, 0.1276]], "relaxed_in": "r²SCAN", "starting_structure": "a calculated one from the Alexandria database"}, "ground_state": {"method": "r²SCAN", "program": "dft", "energy_above_hull_meV_per_atom": 31, "magnetic_order": "none"}, "notes_on_the_results": {"notes": ["The remaining notes are on the crystal's structure and ground state.", "The crystal lies 31 meV per atom above another structure of this formula, one from our own calculations in space group Ima2."]}, "run_times": {"this_property": ["r²SCAN relaxation in a fixed cell for the elastic constants, 7 runs (18 atoms, 72 k-points): from 7 s (2 steps) to 23 s (5 steps) on 16 vCPUs (Intel Xeon), summing to 1.9 min."]}}